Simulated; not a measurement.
{"formula": "AgHf2(PO4)3", "space_group": "R-3c", "property": "shifts of the vibrations at Γ with pressure", "method": {"name": "harmonic modes at Γ, from force constants by perturbation theory in r²SCAN, in cells with 2% less and more volume, with the shape and atoms relaxed", "program": "The DFT code, with our own scripts for the modes and their slopes", "known_error": "In our tests on 14 insulators without moments, half of 62 measured slopes, all under 10 cm⁻¹ per GPa, were met within 0.4, and nine in ten within 1.1."}, "notes": ["A Grüneisen parameter is −d ln ν/d ln V, and a slope is that times the frequency over the bulk modulus, both at zero pressure and 0 K.", "Under 50 cm⁻¹ neither a Grüneisen parameter nor a slope counts as a value, since a small error in the forces can change them much.", "In our tests, two codes' Grüneisen parameters differed by up to 0.15 for lines above 170 cm⁻¹, and mostly by up to 0.4 for those from 90 to 150, and none under 90 was compared. For a line near 90 cm⁻¹ that pressure softens fast, they were −5.9 and −4.4.", "Polar modes are taken at their transverse frequencies.", "The values leave out spin–orbit coupling.", "The remaining notes are on the crystal's structure and ground state.", "r²SCAN puts Cu's and Ag's filled d levels too high, so such a compound's gap is typically 0.8 to 1.5 eV too narrow, and can close."], "caution": "Some of these results are doubtful; see the notes after them.", "values": {"highest_mode_slope_cm-1_per_GPa": 6.5, "highest_mode_gruneisen_parameter": 0.67, "least_gruneisen_parameter_of_modes_from_50_cm-1": -20.1, "modes": [{"frequency_cm-1": 18, "symmetry": "Eu", "allowed_in": "infrared", "gruneisen_parameter": null, "slope_cm-1_per_GPa": null, "kinetic_energy_and_motion": "Ag 95%"}, {"frequency_cm-1": 25, "symmetry": "Eu", "allowed_in": "infrared", "gruneisen_parameter": null, "slope_cm-1_per_GPa": null, "kinetic_energy_and_motion": "Ag 89%"}, {"frequency_cm-1": 62, "symmetry": "Eg", "allowed_in": "Raman", "gruneisen_parameter": -9.6, "slope_cm-1_per_GPa": -4.8, "kinetic_energy_and_motion": "O 70%, Hf 29%; turns PO₄ groups"}, {"frequency_cm-1": 71, "symmetry": "A2g", "allowed_in": "neither Raman nor infrared", "gruneisen_parameter": -20.1, "slope_cm-1_per_GPa": -11.5, "kinetic_energy_and_motion": "O 99%; turns PO₄ groups"}, {"frequency_cm-1": 91, "symmetry": "A1u", "allowed_in": "neither Raman nor infrared", "gruneisen_parameter": 2.5, "slope_cm-1_per_GPa": 1.8, "kinetic_energy_and_motion": "Ag 76%"}, {"frequency_cm-1": 92, "symmetry": "Eu", "allowed_in": "infrared", "gruneisen_parameter": -7.5, "slope_cm-1_per_GPa": -5.6, "kinetic_energy_and_motion": "O 86%; turns PO₄ groups"}, {"frequency_cm-1": 101, "symmetry": "Eg", "allowed_in": "Raman", "gruneisen_parameter": -2.1, "slope_cm-1_per_GPa": -1.8, "kinetic_energy_and_motion": "O 41%, Hf 40%, P 19%"}, {"frequency_cm-1": 103, "symmetry": "A1g", "allowed_in": "Raman", "gruneisen_parameter": -1.0, "slope_cm-1_per_GPa": -0.8, "kinetic_energy_and_motion": "Hf 76%, O 17%"}, {"frequency_cm-1": 113, "symmetry": "A2u", "allowed_in": "infrared", "gruneisen_parameter": 4.3, "slope_cm-1_per_GPa": 3.9, "kinetic_energy_and_motion": "Ag 78%"}, {"frequency_cm-1": 123, "symmetry": "A2g", "allowed_in": "neither Raman nor infrared", "gruneisen_parameter": 0.1, "slope_cm-1_per_GPa": 0.1, "kinetic_energy_and_motion": "Hf 68%, O 18%"}, {"frequency_cm-1": 125, "symmetry": "Eg", "allowed_in": "Raman", "gruneisen_parameter": -1.5, "slope_cm-1_per_GPa": -1.5, "kinetic_energy_and_motion": "O 53%, Hf 43%"}, {"frequency_cm-1": 126, "symmetry": "A2u", "allowed_in": "infrared", "gruneisen_parameter": -7.4, "slope_cm-1_per_GPa": -7.6, "kinetic_energy_and_motion": "O 100%; turns PO₄ groups"}, {"frequency_cm-1": 128, "symmetry": "Eu", "allowed_in": "infrared", "gruneisen_parameter": 0.3, "slope_cm-1_per_GPa": 0.4, "kinetic_energy_and_motion": "Hf 71%, O 17%"}, {"frequency_cm-1": 145, "symmetry": "Eg", "allowed_in": "Raman", "gruneisen_parameter": 1.1, "slope_cm-1_per_GPa": 1.2, "kinetic_energy_and_motion": "O 70%, P 20%; shifts PO₄ groups"}, {"frequency_cm-1": 153, "symmetry": "A2u", "allowed_in": "infrared", "gruneisen_parameter": 1.1, "slope_cm-1_per_GPa": 1.4, "kinetic_energy_and_motion": "O 64%, P 23%; shifts PO₄ groups"}, {"frequency_cm-1": 159, "symmetry": "A1u", "allowed_in": "neither Raman nor infrared", "gruneisen_parameter": 1.3, "slope_cm-1_per_GPa": 1.6, "kinetic_energy_and_motion": "O 58%, Ag 22%, Hf 18%"}, {"frequency_cm-1": 181, "symmetry": "A1g", "allowed_in": "Raman", "gruneisen_parameter": 1.14, "slope_cm-1_per_GPa": 1.7, "kinetic_energy_and_motion": "O 91%; turns PO₄ groups"}, {"frequency_cm-1": 189, "symmetry": "Eg", "allowed_in": "Raman", "gruneisen_parameter": 0.56, "slope_cm-1_per_GPa": 0.8, "kinetic_energy_and_motion": "O 84%; turns PO₄ groups"}, {"frequency_cm-1": 190, "symmetry": "Eu", "allowed_in": "infrared", "gruneisen_parameter": -1.49, "slope_cm-1_per_GPa": -2.3, "kinetic_energy_and_motion": "O 90%; turns PO₄ groups"}, {"frequency_cm-1": 195, "symmetry": "A2g", "allowed_in": "neither Raman nor infrared", "gruneisen_parameter": 0.36, "slope_cm-1_per_GPa": 0.6, "kinetic_energy_and_motion": "O 80%, P 16%; shifts PO₄ groups"}, {"frequency_cm-1": 205, "symmetry": "A2g", "allowed_in": "neither Raman nor infrared", "gruneisen_parameter": -0.44, "slope_cm-1_per_GPa": -0.7, "kinetic_energy_and_motion": "O 65%, Hf 24%"}, {"frequency_cm-1": 213, "symmetry": "Eu", "allowed_in": "infrared", "gruneisen_parameter": 0.29, "slope_cm-1_per_GPa": 0.5, "kinetic_energy_and_motion": "O 59%, Hf 33%"}, {"frequency_cm-1": 214, "symmetry": "A1u", "allowed_in": "neither Raman nor infrared", "gruneisen_parameter": 0.55, "slope_cm-1_per_GPa": 0.9, "kinetic_energy_and_motion": "Hf 62%, O 36%"}, {"frequency_cm-1": 217, "symmetry": "A2u", "allowed_in": "infrared", "gruneisen_parameter": -0.52, "slope_cm-1_per_GPa": -0.9, "kinetic_energy_and_motion": "O 74%, Hf 19%"}, {"frequency_cm-1": 219, "symmetry": "Eg", "allowed_in": "Raman", "gruneisen_parameter": -0.35, "slope_cm-1_per_GPa": -0.6, "kinetic_energy_and_motion": "O 54%, Hf 45%"}, {"frequency_cm-1": 234, "symmetry": "Eu", "allowed_in": "infrared", "gruneisen_parameter": 0.23, "slope_cm-1_per_GPa": 0.4, "kinetic_energy_and_motion": "O 92%; turns PO₄ groups"}, {"frequency_cm-1": 275, "symmetry": "A1g", "allowed_in": "Raman", "gruneisen_parameter": 0.68, "slope_cm-1_per_GPa": 1.5, "kinetic_energy_and_motion": "O 74%, Hf 17%; shifts PO₄ groups"}, {"frequency_cm-1": 282, "symmetry": "Eu", "allowed_in": "infrared", "gruneisen_parameter": 1.28, "slope_cm-1_per_GPa": 2.9, "kinetic_energy_and_motion": "O 75%, Hf 18%"}, {"frequency_cm-1": 285, "symmetry": "Eg", "allowed_in": "Raman", "gruneisen_parameter": 0.87, "slope_cm-1_per_GPa": 2.0, "kinetic_energy_and_motion": "O 81%; shifts PO₄ groups"}, {"frequency_cm-1": 286, "symmetry": "A1u", "allowed_in": "neither Raman nor infrared", "gruneisen_parameter": -0.18, "slope_cm-1_per_GPa": -0.4, "kinetic_energy_and_motion": "O 79%, P 17%; shifts PO₄ groups"}, {"frequency_cm-1": 298, "symmetry": "Eu", "allowed_in": "infrared", "gruneisen_parameter": 1.41, "slope_cm-1_per_GPa": 3.4, "kinetic_energy_and_motion": "O 86%; shifts PO₄ groups"}, {"frequency_cm-1": 299, "symmetry": "A2u", "allowed_in": "infrared", "gruneisen_parameter": 1.74, "slope_cm-1_per_GPa": 4.2, "kinetic_energy_and_motion": "O 85%; turns PO₄ groups"}, {"frequency_cm-1": 315, "symmetry": "Eg", "allowed_in": "Raman", "gruneisen_parameter": 1.82, "slope_cm-1_per_GPa": 4.6, "kinetic_energy_and_motion": "O 77%; shifts PO₄ groups"}, {"frequency_cm-1": 372, "symmetry": "A2g", "allowed_in": "neither Raman nor infrared", "gruneisen_parameter": 1.37, "slope_cm-1_per_GPa": 4.1, "kinetic_energy_and_motion": "O 82%, P 18%; shifts PO₄ groups"}, {"frequency_cm-1": 379, "symmetry": "Eu", "allowed_in": "infrared", "gruneisen_parameter": -0.06, "slope_cm-1_per_GPa": -0.2, "kinetic_energy_and_motion": "O 99%; bends PO₄ groups"}, {"frequency_cm-1": 403, "symmetry": "Eg", "allowed_in": "Raman", "gruneisen_parameter": -0.05, "slope_cm-1_per_GPa": -0.1, "kinetic_energy_and_motion": "O 97%; bends PO₄ groups"}, {"frequency_cm-1": 410, "symmetry": "Eu", "allowed_in": "infrared", "gruneisen_parameter": 0.7, "slope_cm-1_per_GPa": 2.3, "kinetic_energy_and_motion": "O 99%; bends PO₄ groups"}, {"frequency_cm-1": 420, "symmetry": "A1g", "allowed_in": "Raman", "gruneisen_parameter": 0.15, "slope_cm-1_per_GPa": 0.5, "kinetic_energy_and_motion": "O 96%; bends PO₄ groups"}, {"frequency_cm-1": 422, "symmetry": "A1u", "allowed_in": "neither Raman nor infrared", "gruneisen_parameter": 0.51, "slope_cm-1_per_GPa": 1.8, "kinetic_energy_and_motion": "O 97%; bends PO₄ groups"}, {"frequency_cm-1": 429, "symmetry": "Eg", "allowed_in": "Raman", "gruneisen_parameter": 0.64, "slope_cm-1_per_GPa": 2.2, "kinetic_energy_and_motion": "O 99%; bends PO₄ groups"}, {"frequency_cm-1": 434, "symmetry": "A1u", "allowed_in": "neither Raman nor infrared", "gruneisen_parameter": 0.63, "slope_cm-1_per_GPa": 2.2, "kinetic_energy_and_motion": "O 96%; bends PO₄ groups"}, {"frequency_cm-1": 434, "symmetry": "A1g", "allowed_in": "Raman", "gruneisen_parameter": 0.78, "slope_cm-1_per_GPa": 2.7, "kinetic_energy_and_motion": "O 98%; bends PO₄ groups"}, {"frequency_cm-1": 546, "symmetry": "Eu", "allowed_in": "infrared", "gruneisen_parameter": 0.24, "slope_cm-1_per_GPa": 1.1, "kinetic_energy_and_motion": "O 57%, P 41%; bends PO₄ groups"}, {"frequency_cm-1": 548, "symmetry": "A2u", "allowed_in": "infrared", "gruneisen_parameter": 0.34, "slope_cm-1_per_GPa": 1.5, "kinetic_energy_and_motion": "O 55%, P 42%; bends PO₄ groups"}, {"frequency_cm-1": 552, "symmetry": "Eg", "allowed_in": "Raman", "gruneisen_parameter": 0.18, "slope_cm-1_per_GPa": 0.8, "kinetic_energy_and_motion": "O 57%, P 43%; bends PO₄ groups"}, {"frequency_cm-1": 560, "symmetry": "A2g", "allowed_in": "neither Raman nor infrared", "gruneisen_parameter": 0.29, "slope_cm-1_per_GPa": 1.3, "kinetic_energy_and_motion": "O 58%, P 41%; bends PO₄ groups"}, {"frequency_cm-1": 562, "symmetry": "Eu", "allowed_in": "infrared", "gruneisen_parameter": 0.2, "slope_cm-1_per_GPa": 0.9, "kinetic_energy_and_motion": "O 58%, P 40%; bends PO₄ groups"}, {"frequency_cm-1": 573, "symmetry": "A1u", "allowed_in": "neither Raman nor infrared", "gruneisen_parameter": 0.16, "slope_cm-1_per_GPa": 0.8, "kinetic_energy_and_motion": "O 58%, P 42%; bends PO₄ groups"}, {"frequency_cm-1": 574, "symmetry": "Eg", "allowed_in": "Raman", "gruneisen_parameter": 0.27, "slope_cm-1_per_GPa": 1.2, "kinetic_energy_and_motion": "O 65%, P 32%; bends PO₄ groups"}, {"frequency_cm-1": 577, "symmetry": "A1g", "allowed_in": "Raman", "gruneisen_parameter": 0.24, "slope_cm-1_per_GPa": 1.1, "kinetic_energy_and_motion": "O 63%, P 33%; bends PO₄ groups"}, {"frequency_cm-1": 631, "symmetry": "Eg", "allowed_in": "Raman", "gruneisen_parameter": 0.6, "slope_cm-1_per_GPa": 3.0, "kinetic_energy_and_motion": "O 64%, P 35%; bends PO₄ groups"}, {"frequency_cm-1": 632, "symmetry": "A2u", "allowed_in": "infrared", "gruneisen_parameter": 0.52, "slope_cm-1_per_GPa": 2.7, "kinetic_energy_and_motion": "O 59%, P 41%; bends PO₄ groups"}, {"frequency_cm-1": 642, "symmetry": "Eu", "allowed_in": "infrared", "gruneisen_parameter": 0.62, "slope_cm-1_per_GPa": 3.2, "kinetic_energy_and_motion": "O 67%, P 31%; bends PO₄ groups"}, {"frequency_cm-1": 656, "symmetry": "A2g", "allowed_in": "neither Raman nor infrared", "gruneisen_parameter": 0.71, "slope_cm-1_per_GPa": 3.8, "kinetic_energy_and_motion": "O 71%, P 27%; bends PO₄ groups"}, {"frequency_cm-1": 1011, "symmetry": "Eg", "allowed_in": "Raman", "gruneisen_parameter": 1.01, "slope_cm-1_per_GPa": 8.3, "kinetic_energy_and_motion": "O 61%, P 39%; stretches P–O antisymmetrically"}, {"frequency_cm-1": 1012, "symmetry": "Eu", "allowed_in": "infrared", "gruneisen_parameter": 0.97, "slope_cm-1_per_GPa": 7.9, "kinetic_energy_and_motion": "O 61%, P 39%; stretches P–O antisymmetrically"}, {"frequency_cm-1": 1020, "symmetry": "Eu", "allowed_in": "infrared", "gruneisen_parameter": 0.97, "slope_cm-1_per_GPa": 8.0, "kinetic_energy_and_motion": "O 66%, P 34%; stretches P–O antisymmetrically"}, {"frequency_cm-1": 1024, "symmetry": "Eg", "allowed_in": "Raman", "gruneisen_parameter": 0.92, "slope_cm-1_per_GPa": 7.6, "kinetic_energy_and_motion": "O 68%, P 32%; stretches P–O antisymmetrically"}, {"frequency_cm-1": 1031, "symmetry": "A2u", "allowed_in": "infrared", "gruneisen_parameter": 0.89, "slope_cm-1_per_GPa": 7.4, "kinetic_energy_and_motion": "O 62%, P 38%; stretches P–O antisymmetrically"}, {"frequency_cm-1": 1044, "symmetry": "A1g", "allowed_in": "Raman", "gruneisen_parameter": 0.9, "slope_cm-1_per_GPa": 7.6, "kinetic_energy_and_motion": "O 61%, P 39%; stretches P–O antisymmetrically"}, {"frequency_cm-1": 1044, "symmetry": "Eu", "allowed_in": "infrared", "gruneisen_parameter": 0.83, "slope_cm-1_per_GPa": 7.0, "kinetic_energy_and_motion": "O 66%, P 34%; stretches P–O antisymmetrically"}, {"frequency_cm-1": 1045, "symmetry": "Eg", "allowed_in": "Raman", "gruneisen_parameter": 0.84, "slope_cm-1_per_GPa": 7.1, "kinetic_energy_and_motion": "O 67%, P 33%; stretches P–O antisymmetrically"}, {"frequency_cm-1": 1054, "symmetry": "A2g", "allowed_in": "neither Raman nor infrared", "gruneisen_parameter": 1.04, "slope_cm-1_per_GPa": 8.8, "kinetic_energy_and_motion": "O 61%, P 39%; stretches P–O antisymmetrically"}, {"frequency_cm-1": 1059, "symmetry": "A1u", "allowed_in": "neither Raman nor infrared", "gruneisen_parameter": 0.79, "slope_cm-1_per_GPa": 6.8, "kinetic_energy_and_motion": "O 99%; stretches P–O symmetrically"}, {"frequency_cm-1": 1066, "symmetry": "Eg", "allowed_in": "Raman", "gruneisen_parameter": 0.75, "slope_cm-1_per_GPa": 6.4, "kinetic_energy_and_motion": "O 91%; stretches P–O"}, {"frequency_cm-1": 1067, "symmetry": "Eu", "allowed_in": "infrared", "gruneisen_parameter": 0.74, "slope_cm-1_per_GPa": 6.3, "kinetic_energy_and_motion": "O 93%; stretches P–O"}, {"frequency_cm-1": 1088, "symmetry": "A1g", "allowed_in": "Raman", "gruneisen_parameter": 0.73, "slope_cm-1_per_GPa": 6.4, "kinetic_energy_and_motion": "O 100%; stretches P–O symmetrically"}, {"frequency_cm-1": 1195, "symmetry": "A2u", "allowed_in": "infrared", "gruneisen_parameter": 0.76, "slope_cm-1_per_GPa": 7.3, "kinetic_energy_and_motion": "O 69%, P 31%; stretches P–O antisymmetrically"}, {"frequency_cm-1": 1209, "symmetry": "A1u", "allowed_in": "neither Raman nor infrared", "gruneisen_parameter": 0.64, "slope_cm-1_per_GPa": 6.2, "kinetic_energy_and_motion": "O 67%, P 33%; stretches P–O antisymmetrically"}, {"frequency_cm-1": 1219, "symmetry": "A2g", "allowed_in": "neither Raman nor infrared", "gruneisen_parameter": 0.67, "slope_cm-1_per_GPa": 6.5, "kinetic_energy_and_motion": "O 66%, P 34%; stretches P–O antisymmetrically"}], "bulk_modulus_GPa": 124, "percent_change_of_axes_for_1_percent_of_volume": {"a": 0.26, "c": 0.48}}, "structure": {"cell": {"a": 8.83, "c": 22.731}, "sites": [["Ag", "6b", 0, 0, 0], ["Hf", "12c", 0, 0, 0.1451], ["P", "18e", 0.2895, 0, 0.25], ["O", "36f", 0.0177, 0.2, 0.195], ["O", "36f", 0.0247, 0.195, 0.9121]], "relaxed_in": "r²SCAN", "starting_structure": "a calculated one from the Materials Cloud three-dimensional crystals database, as copied in the data set Massive Atomic Diversity"}, "ground_state": {"method": "r²SCAN", "program": "dft", "energy_above_hull_meV_per_atom": 0, "magnetic_order": "none"}, "notes_on_the_results": {"notes": ["The line at 18 cm⁻¹ would turn imaginary within the range of volume, so its slope holds only close to the relaxed crystal.", "The lowest frequency is too near zero to tell whether the crystal would distort, since for such a vibration a real one under 20 cm⁻¹ can't be told from an imaginary one.", "A separate calculation of its harmonic spectrum, by frozen waves, found no imaginary mode at its own wavevectors."]}, "run_times": {"this_property": ["r²SCAN relaxation in a fixed cell, 5 runs (36 atoms, 108 k-points): from 17 s (2 steps) to 55 s (6 steps) on 16 vCPUs (AMD EPYC), summing to 2.7 min.", "r²SCAN DFPT Γ-point phonons with their ground state, 3 runs (36 atoms, 25 k-points): 82 s to 1.7 min each on 16 vCPUs (AMD EPYC), summing to 4.6 min.", "Together these used 1.9 vCPU-hours."]}}